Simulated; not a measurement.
{"film": "amorphous In–Si–Zn oxide (In:Si:Zn = 3:1:2)", "defect": "one added H", "series": "Added H atoms in amorphous In–Si–Zn oxide (In:Si:Zn = 3:1:2), from site to site", "method": "Plane-wave PAW DFT in our DFT code, at the one k-point (¼, ¼, ¼) and at the film's own fixed lattice. r²SCAN found the structures, with the middle of a smooth cutoff at 330 eV in the searches and then at 540 eV. HSE06, DD-PBE0 and HISS are single points at those structures, at 510 eV. DD-PBE0 has 1/ε∞ = 0.282 of exact exchange, by the film's calculated ε∞, and HISS is a double range-separated hybrid. An even number of electrons was relaxed without spin, and then tested for a lower magnetic state in r²SCAN, but in the hybrids only at saddles with a narrow gap. \"HSE06, relaxed\" is no single point, but has each structure converged again in HSE06. At each charge DFT relaxed starting structures about the site, and for a full shell that stayed there a learned potential proposed more. The lowest form at the site was taken, which needn't be the lowest in the cell. Where hops were searched, it then settled, step by step, into any lower minimum that it reaches with its electrons kept, either over less than 0.2 eV or, if that minimum is no hop away, by a way no higher than its lowest hop. Values are for the settled form unless they say otherwise. H was searched throughout one sphere, of radius 3.5 Å about an O, so its forms lie at different places. At +1 it's a hydroxyl. At −1 it was searched as H⁻ on metal, and separately as a hydroxyl beside two electrons that metals trap within 4.2 Å of the H, and a level takes the lower of those in each method unless it says otherwise. That second search mostly began by drawing two metals together as the O between them made way, or by making room for a lone pair on any Sn, Sb or Ge. It had no learned potential, hops or settling, so how fast its form arises is unknown, and charge 0 wasn't started from it. A hop moves an O or H by over 1.5 Å to another site, or changes what an H is bonded to. It keeps any trapped electrons at every minimum and saddle on its way, and in r²SCAN has a barrier back of at least 0.15 eV. Its barrier is r²SCAN's highest saddle over the start, with no zero-point energy or correction for images. Where it has several, those within 0.1 eV of that one were tested too, and some lower ones, as where its prefactor is large. Its rate adds the waiting time over any of them that lengthens the wait by a quarter or more in some method. An untested one may still be the slowest. A rate is along that one way, and counts no time in any minimum but the start. A hop's end may fall further. A single hop may be undone, so these aren't the activation energies of diffusion. Climbing-image nudged elastic bands (NEBs) ran towards the likeliest neighbouring minima. A saddle was sought at each hump, and any that converged was relaxed down both sides, until saddles, or NEBs with no hump, joined the two ends, or a few rounds had run. The lowest hops found are given, with each sort of end in turn. Rates are from harmonic transition-state theory with quantum modes and no thermal expansion, times Skodje and Truhlar's tunnelling factor for a parabolic barrier. A prefactor is one saddle's rate divided by exp(−barrier/kT), so it includes the zero-point energy, which the barrier leaves out. Every method's rate has r²SCAN's prefactor, in which any other mode within 15 cm⁻¹ of zero counts as 15. The modes are the whole cell's, at the lower cutoff. Structures and charges are r²SCAN's. A metal counts as bonded to O and to H within 2.65 and 2.45 Å for In, 2.15 and 1.95 Å for Si and 2.5 and 2.25 Å for Zn. A bond to O is broken or made if it passes that by 0.15 Å on both sides. Coordinates are in Å from the O, the vacant site, the H or the middle of two H.", "film's_making": "The film is modelled by 6 cubic and periodic cells of 145 atoms, with no surface and no hydrogen of their own. They're fully oxidised (In at +3, Si at +4, Zn at +2), so no cation dopes them, and they have no carriers. A learned potential cooled each from a melt, at 30 K/ps from 1,900 to 700 K, at no pressure. Its cations began mixed at random, and cells so small can't show whether they would separate. r²SCAN relaxed the cells to zero pressure, though a cube keeps a shear stress, mostly of 1 to 2 GPa, and aged them: it put a vacancy (neutral, and +2) or a proton at each O, or a hydride beside each metal atom, relaxed, undid that and relaxed again, and kept forms that were over 0.04 eV lower with no O–O or metal–metal bond. A wider search can still find lower ones. A sputtered or ALD film isn't made so, and its structure may differ.", "known_errors": "A random sample of defects was repeated, across some tens of amorphous oxides of In or Sn with various other cations. At the same structures, 55 r²SCAN barriers differed in VASP by 0.04 eV (root mean square; 5% of their mean). Against the RPA at the same structures, 227 barriers differed by 14% of their mean in r²SCAN, 8% in HSE06, 7% in DD-PBE0 and 18% in HISS (root mean squares). On average r²SCAN's were 7% lower, and HISS's 7% higher. The following tests are of the same methods in amorphous In–Ga–Zn oxides, and not in this film. At 34 sites r²SCAN's search was repeated with twice the effort and another seed. Of their 50 lowest barriers, 37 stayed within 0.05 eV. The rest moved by a median of 24%, and three several-fold, mostly as the defect began in another form. At the full cutoff and with opposite finite differences, 12 hops' r²SCAN prefactors moved by 0.08 of a decade (root mean square; 20%), but the harmonic approximation itself wasn't tested. Converged again in cells eight times as large, in r²SCAN at the lower cutoff, 61 barriers moved by 0.10 eV (root mean square; 12% of their mean), and most where the defect rearranges the film widely. Nine more had saddles whose filled level lay over r²SCAN's conduction edge or within 0.3 eV of it, and at least four of those ionised. Even with their electrons kept at the defect, the nine fell by 25% on average (17% in HSE06 at those structures), and two by over 75%. ", "lab_check": "Nothing that this method gives for defects in this film has been checked against measurements. Against six measured amorphous oxides with Sn or Mg, HSE06's gaps were on average 31% too narrow, and HISS's and DD-PBE0's 12 and 15% off (root mean squares). What follows is of the same method in oxides of In, Ga and Zn alone. We found no measurement of single hops in a film, or of H⁻'s, so only H⁺'s long-range diffusion was tested. For H⁺ in crystalline In₂O₃, HSE06's diffusivity at 450 °C was 6 times the measured one, within our bar of 30 times, but its activation energy was 44% (0.21 eV) too high, which misses our bar of 25%. In amorphous InGaZnO₄, HSE06's diffusivity (a geometric mean of eight cells) was off from four measured ones by a factor of 12 (from the logarithms' root mean square), within the bar of 30, being about 12 times too low at 100 °C and 19 times too high at 400. Its activation energy was 54% (0.44 eV) over the slope through those four, which misses the bar of 25%, and the other methods' were 46 to 68% over. The search was widened after the first comparison, in which HSE06 had a factor of 14 and 61%. The four are from one study, by way of a later paper's figure, of films rich in H whose ratio we took to be 1:1:1, and don't lie on one line: deuterium's slope up to 200 °C is 0.89 eV, and H's from 300 °C is 1.29. In crystalline ZnO, where we set no bar as measured slopes disagree, HSE06's diffusivity at 300 °C was about 85 times two measured ones, which traps may lower. Models of films' anneals and transistors' drift that were built on like calculations have missed their tests against measurements.", "cell": {"atoms": "In30 Si10 Zn20 O85", "side_Å": 12.24, "film's_density_g/cm³": 5.81}, "site": "cell 3, site 84, an O that was chosen at random, apart from its cell's others", "charges": [{"charge": "+1", "start": {"hydrogen_is": "a hydroxyl", "hydrogen": [{"nearest_O_Å": 0.979, "next_O_Å": 1.85, "between_those_O_Å": 2.59, "nearest_O's_metals": "Zn at 2.07 Å (5 O), In at 2.19 Å (6 O), In at 2.27 Å (6 O)", "Bader_charge_e": 0.61}]}, "search": "17 relaxations at neighbouring places, 19 NEBs and 18 saddles", "hops": [{"hop": "the proton moves to another O", "saddles_on_the_way": 3, "at_the_highest": "H turns on its O", "H_moves_Å": [2.82], "film's_change": {"furthest_move": "In by 1.07 Å", "move_over_0.5_Å": "1 In", "bonds_broken": "2 In–O", "bonds_made": "1 In–O"}, "saddle": {"its_unstable_mode_moves_most": "H", "hydrogen": [{"nearest_O_Å": 0.963, "next_O_Å": 2.61, "between_those_O_Å": 3.43, "nearest_O's_metals": "Zn at 2.00 Å (5 O), In at 2.17 Å (6 O)", "Bader_charge_e": 0.52}], "atoms_within_3.5_Å_of_the_moving_H_xyz": "H 0.00 0.00 0.00; O 0.73 -0.53 0.34; Zn -1.00 2.00 -0.55; Zn 2.25 0.74 0.18; Zn -2.40 -0.67 -0.30; In -0.17 -2.50 0.47; O -2.27 1.10 0.66; O -1.09 0.95 -2.18; O -1.32 -2.03 -1.43; O -1.90 -1.58 1.35; O 1.45 2.36 -0.54; O 0.50 0.59 3.04; In -1.67 0.30 2.65; Zn -1.44 -0.89 -2.97; O -0.78 3.28 0.88", "imaginary_wavenumber_cm⁻¹": 432}, "end": {"hydrogen_is": "a hydroxyl", "hydrogen": [{"nearest_O_Å": 1.02, "next_O_Å": 1.54, "between_those_O_Å": 2.56, "nearest_O's_metals": "Zn at 1.95 Å (4 O), Zn at 2.14 Å (5 O), In at 2.23 Å (6 O)", "Bader_charge_e": 0.63}]}, "end_over_the_start_eV": {"r²SCAN": 0.14, "HSE06": 0.13, "DD-PBE0": 0.14, "HISS": 0.17, "HSE06, relaxed": 0.13}, "barrier_eV": {"r²SCAN": 0.49, "HSE06": 0.51, "DD-PBE0": 0.52, "HISS": 0.53, "HSE06, relaxed": 0.52}, "barrier's_range_across_methods": {"eV": 0.05, "percent_of_their_mean": 9}, "zero-point_change_eV": -0.05, "rates": {"100 °C": {"prefactor_THz": 200.0, "log10_of_the_rate_per_second": {"r²SCAN": 7.7, "HSE06": 7.4, "DD-PBE0": 7.3, "HISS": 7.1, "HSE06, relaxed": 7.3}, "range_in_decades": 0.6, "H's_rate_over_D's": 1.6}, "250 °C": {"prefactor_THz": 170.0, "log10_of_the_rate_per_second": {"r²SCAN": 9.5, "HSE06": 9.3, "DD-PBE0": 9.2, "HISS": 9.1, "HSE06, relaxed": 9.2}, "range_in_decades": 0.5, "H's_rate_over_D's": 1.5}, "400 °C": {"prefactor_THz": 160.0, "log10_of_the_rate_per_second": {"r²SCAN": 10.5, "HSE06": 10.4, "DD-PBE0": 10.3, "HISS": 10.2, "HSE06, relaxed": 10.3}, "range_in_decades": 0.4, "H's_rate_over_D's": 1.4}}}, {"hop": "the proton moves to another O", "saddles_on_the_way": 1, "H_moves_Å": [0.93], "film's_change": {"furthest_move": "O by 0.57 Å", "move_over_0.5_Å": "1 O", "bonds_broken": "1 In–O"}, "saddle": {"its_unstable_mode_moves_most": "H", "hydrogen": [{"nearest_O_Å": 1.177, "next_O_Å": 1.29, "between_those_O_Å": 2.38, "nearest_O's_metals": "Zn at 1.94 Å (4 O), In at 2.17 Å (5 O), In at 2.30 Å (6 O)", "Bader_charge_e": 0.62}], "atoms_within_3.5_Å_of_the_moving_H_xyz": "H 0.00 0.00 0.00; O -0.15 -1.00 -0.60; O -0.42 0.88 0.83; In -1.91 -0.63 0.83; O 1.86 1.31 -0.62; Zn 0.63 2.50 0.45; Zn -1.16 -0.85 -2.24; In 1.65 -2.21 -0.71; O 1.64 -2.06 1.32; In 0.35 0.65 2.87; O -0.95 -1.07 2.72; Zn 1.55 0.74 -2.56; O -2.88 -0.20 -1.19; O 2.34 -1.05 -2.38", "imaginary_wavenumber_cm⁻¹": 917}, "end": {"hydrogen_is": "a hydroxyl", "hydrogen": [{"nearest_O_Å": 0.982, "next_O_Å": 1.96, "between_those_O_Å": 2.88, "nearest_O's_metals": "Zn at 2.00 Å (4 O), In at 2.25 Å (5 O), In at 2.28 Å (6 O)", "Bader_charge_e": 0.62}]}, "end_over_the_start_eV": {"r²SCAN": 0.35, "HSE06": 0.32, "DD-PBE0": 0.31, "HISS": 0.28, "HSE06, relaxed": 0.31}, "barrier_eV": {"r²SCAN": 0.51, "HSE06": 0.48, "DD-PBE0": 0.49, "HISS": 0.5, "HSE06, relaxed": 0.48}, "barrier's_range_across_methods": {"eV": 0.03, "percent_of_their_mean": 7}, "zero-point_change_eV": -0.11, "rates": {"100 °C": {"prefactor_THz": 160.0, "log10_of_the_rate_per_second": {"r²SCAN": 7.3, "HSE06": 7.7, "DD-PBE0": 7.6, "HISS": 7.4, "HSE06, relaxed": 7.7}, "range_in_decades": 0.4, "H's_rate_over_D's": 3.7}, "250 °C": {"prefactor_THz": 56.0, "log10_of_the_rate_per_second": {"r²SCAN": 8.8, "HSE06": 9.1, "DD-PBE0": 9.0, "HISS": 8.9, "HSE06, relaxed": 9.1}, "range_in_decades": 0.3, "H's_rate_over_D's": 2.7}, "400 °C": {"prefactor_THz": 32.0, "log10_of_the_rate_per_second": {"r²SCAN": 9.7, "HSE06": 9.9, "DD-PBE0": 9.8, "HISS": 9.7, "HSE06, relaxed": 9.9}, "range_in_decades": 0.2, "H's_rate_over_D's": 2.2}}}, {"hop": "the proton moves to another O", "saddles_on_the_way": 2, "H_moves_Å": [2.95], "film's_change": {"furthest_move": "O by 1.12 Å", "move_over_0.5_Å": "2 O and 1 Zn", "bonds_broken": "1 In–O and 2 Zn–O", "bonds_made": "1 In–O and 1 Zn–O"}, "saddle": {"its_unstable_mode_moves_most": "H", "hydrogen": [{"nearest_O_Å": 1.232, "next_O_Å": 1.25, "between_those_O_Å": 2.43, "nearest_O's_metals": "Zn at 2.04 Å (4 O), Zn at 2.20 Å (5 O), In at 2.31 Å (6 O)", "Bader_charge_e": 0.59}], "atoms_within_3.5_Å_of_the_moving_H_xyz": "H 0.00 0.00 0.00; O -0.63 0.57 -0.89; O 0.34 -0.27 1.17; Zn -0.65 1.65 1.02; Zn -1.55 -1.05 -1.73; O -1.44 -2.12 -0.14; Zn 2.11 0.58 1.46; Zn -2.39 -0.67 1.00; O 1.44 2.33 0.78; In -0.17 -2.36 1.70; Zn 0.36 -2.76 -1.25; O 2.55 0.87 -1.80; O -2.35 1.13 1.94; In -0.15 1.16 -3.07; O 3.36 -0.67 0.55", "imaginary_wavenumber_cm⁻¹": 1145}, "end": {"hydrogen_is": "a hydroxyl", "hydrogen": [{"nearest_O_Å": 0.978, "next_O_Å": 2.06, "between_those_O_Å": 2.82, "nearest_O's_metals": "Zn at 2.20 Å (5 O), In at 2.25 Å (6 O), Zn at 2.39 Å (5 O)", "Bader_charge_e": 0.58}]}, "end_over_the_start_eV": {"r²SCAN": 0.28, "HSE06": 0.29, "DD-PBE0": 0.29, "HISS": 0.3, "HSE06, relaxed": 0.29}, "barrier_eV": {"r²SCAN": 0.59, "HSE06": 0.62, "DD-PBE0": 0.65, "HISS": 0.72, "HSE06, relaxed": 0.63}, "barrier's_range_across_methods": {"eV": 0.13, "percent_of_their_mean": 20}, "zero-point_change_eV": -0.14, "rates": {"100 °C": {"prefactor_THz": 1500.0, "log10_of_the_rate_per_second": {"r²SCAN": 7.3, "HSE06": 6.8, "DD-PBE0": 6.5, "HISS": 5.5, "HSE06, relaxed": 6.7}, "range_in_decades": 1.8, "H's_rate_over_D's": 5.9}, "250 °C": {"prefactor_THz": 340.0, "log10_of_the_rate_per_second": {"r²SCAN": 8.9, "HSE06": 8.6, "DD-PBE0": 8.3, "HISS": 7.6, "HSE06, relaxed": 8.5}, "range_in_decades": 1.3, "H's_rate_over_D's": 3.4}, "400 °C": {"prefactor_THz": 160.0, "log10_of_the_rate_per_second": {"r²SCAN": 9.8, "HSE06": 9.6, "DD-PBE0": 9.4, "HISS": 8.8, "HSE06, relaxed": 9.5}, "range_in_decades": 1.0, "H's_rate_over_D's": 2.6}}}]}, {"charge": "−1", "start": {"hydrogen_is": "H on metal", "hydrogen": [{"nearest_O_Å": 2.277, "its_metals": "Zn at 1.56 Å (3 O), Zn at 1.86 Å (4 O), Zn at 1.98 Å (5 O)", "Bader_charge_e": -0.39}]}, "search": "22 relaxations at neighbouring places, 14 NEBs and 21 saddles", "ionising": "It can give electrons to the conduction band, as it becomes a hydroxyl. In r²SCAN the lowest such way found has its top 0.98 eV over the start. That is only an upper bound, and has no rate, since the band lies well over its true edge at this k-point. That way is lower than any hop that was found at this charge, so in r²SCAN it would probably ionise first.", "hops": [{"hop": "from H on metal to a hydroxyl", "saddles_on_the_way": 4, "H_moves_Å": [3.15], "film's_change": {"furthest_move": "O by 1.43 Å", "move_over_0.5_Å": "4 O and 1 Zn", "bonds_broken": "3 In–O and 2 Zn–O", "bonds_made": "1 In–O and 2 Zn–O"}, "saddle": {"its_unstable_mode_moves_most": "H", "hydrogen": [{"nearest_O_Å": 1.46, "its_metals": "Zn at 1.72 Å (4 O), In at 1.87 Å (4 O)", "Bader_charge_e": -0.08}], "atoms_within_3.5_Å_of_the_moving_H_xyz": "H 0.00 0.00 0.00; O -0.70 -1.09 -0.67; Zn -1.04 -0.19 1.36; In 0.16 1.86 0.00; Zn 0.97 -1.53 -1.51; O 1.89 -1.71 0.30; O -0.29 1.53 -2.04; In -1.83 -0.01 -2.01; Zn 0.64 -2.16 1.66; O -2.82 0.04 0.55; O -1.11 1.38 2.62; O -0.99 -1.50 2.79; O 2.22 2.19 -1.28; O -1.85 2.88 0.30; O 2.87 1.55 1.15; Zn 1.56 1.26 -2.86", "imaginary_wavenumber_cm⁻¹": 1074}, "end": {"hydrogen_is": "a hydroxyl", "hydrogen": [{"nearest_O_Å": 0.963, "next_O_Å": 2.05, "between_those_O_Å": 2.69, "nearest_O's_metals": "Zn at 1.96 Å (4 O), In at 2.06 Å (5 O)", "Bader_charge_e": 0.54}], "trapped_electrons": {"of_the_highest_filled_level": "Zn with 3 O has 18% (and gains 0.51 e), In with 4 O has 17% (and gains 0.60 e)", "closest_of_those_metals": "Zn–In at 2.47 Å, against 2.92 in the perfect film"}}, "end_over_the_start_eV": {"r²SCAN": -0.03, "HSE06": -0.16, "DD-PBE0": -0.16, "HISS": -0.17, "HSE06, relaxed": -0.16}, "barrier_eV": {"r²SCAN": 1.0, "HSE06": 0.97, "DD-PBE0": 0.99, "HISS": 1.07, "HSE06, relaxed": 0.97}, "barrier's_range_across_methods": {"eV": 0.1, "percent_of_their_mean": 10}, "zero-point_change_eV": -0.03, "rates": {"100 °C": {"prefactor_THz": 9.8, "log10_of_the_rate_per_second": {"r²SCAN": -0.5, "HSE06": -0.1, "DD-PBE0": -0.3, "HISS": -1.5, "HSE06, relaxed": -0.1}, "range_in_decades": 1.4, "H's_rate_over_D's": 2.9}, "250 °C": {"prefactor_THz": 4.9, "log10_of_the_rate_per_second": {"r²SCAN": 3.1, "HSE06": 3.4, "DD-PBE0": 3.2, "HISS": 2.4, "HSE06, relaxed": 3.3}, "range_in_decades": 1.0, "H's_rate_over_D's": 2.0}, "400 °C": {"prefactor_THz": 3.7, "log10_of_the_rate_per_second": {"r²SCAN": 5.1, "HSE06": 5.3, "DD-PBE0": 5.2, "HISS": 4.6, "HSE06, relaxed": 5.3}, "range_in_decades": 0.8, "H's_rate_over_D's": 1.7}}}, {"hop": "H moves among the metals", "saddles_on_the_way": 3, "H_moves_Å": [2.71], "film's_change": {"furthest_move": "Zn by 1.76 Å", "move_over_0.5_Å": "1 Zn and 2 O", "bonds_broken": "1 In–O and 2 Zn–O", "bonds_made": "1 In–O and 2 Zn–O"}, "saddle": {"its_unstable_mode_moves_most": "H", "hydrogen": [{"nearest_O_Å": 1.899, "its_metals": "Zn at 1.53 Å (3 O), Zn at 1.55 Å (3 O)", "Bader_charge_e": -0.31}], "atoms_within_3.5_Å_of_the_moving_H_xyz": "H 0.00 0.00 0.00; Zn 0.85 -0.97 0.83; Zn -0.97 0.90 0.79; O -0.18 1.05 -1.57; O 2.13 -0.58 -0.65; Zn 1.09 -0.20 -2.30; O -0.22 -2.63 0.41; O -1.39 -0.31 2.29; O -2.61 1.13 -0.41; O -0.77 2.76 1.27; In 0.10 3.07 -1.06; O 1.55 -1.53 2.49; O -3.11 -1.46 0.18; In -2.01 -2.26 1.71", "imaginary_wavenumber_cm⁻¹": 437}, "end": {"hydrogen_is": "H on metal", "hydrogen": [{"nearest_O_Å": 2.228, "its_metals": "Zn at 1.63 Å (3 O), Zn at 1.63 Å (4 O)", "Bader_charge_e": -0.35}]}, "end_over_the_start_eV": {"r²SCAN": 0.87, "HSE06": 0.84, "DD-PBE0": 0.84, "HISS": 0.82, "HSE06, relaxed": 0.83}, "barrier_eV": {"r²SCAN": 1.08, "HSE06": 1.01, "DD-PBE0": 1.0, "HISS": 0.92, "HSE06, relaxed": 1.01}, "barrier's_range_across_methods": {"eV": 0.16, "percent_of_their_mean": 16}, "zero-point_change_eV": 0.06, "rates": {"100 °C": {"prefactor_THz": 0.71, "log10_of_the_rate_per_second": {"r²SCAN": -2.7, "HSE06": -1.8, "DD-PBE0": -1.6, "HISS": -0.6, "HSE06, relaxed": -1.8}, "range_in_decades": 2.2, "H's_rate_over_D's": 1.1}, "250 °C": {"prefactor_THz": 1.1, "log10_of_the_rate_per_second": {"r²SCAN": 1.6, "HSE06": 2.3, "DD-PBE0": 2.4, "HISS": 3.2, "HSE06, relaxed": 2.3}, "range_in_decades": 1.5, "H's_rate_over_D's": 1.2}, "400 °C": {"prefactor_THz": 1.3, "log10_of_the_rate_per_second": {"r²SCAN": 4.0, "HSE06": 4.6, "DD-PBE0": 4.6, "HISS": 5.2, "HSE06, relaxed": 4.6}, "range_in_decades": 1.2, "H's_rate_over_D's": 1.2}}}]}], "note_on_the_runs": "A run of rough relaxations has up to four, with the time of all and the steps of the longest.", "run_times": ["rough r²SCAN relaxations of a search, in our DFT code, 11 runs (146 atoms): 125 to 742 s each on 4 vCPUs (AMD EPYC, Intel Xeon).", "rough r²SCAN bands, with their saddles and descents, in our DFT code, 33 runs (146 atoms): 206 to 4,203 s each on 4 vCPUs (AMD EPYC, Intel Xeon).", "r²SCAN saddle search and single point, in our DFT code, 6 runs (146 atoms): 189 to 489 s each on 8 vCPUs (AMD EPYC, Intel Xeon).", "single points in HSE06, DD-PBE0, HISS, with the search for lower states, in our DFT code, 9 runs (146 atoms): 453 to 1,740 s each on 16 vCPUs (AMD EPYC, Intel Xeon).", "HSE06 saddle search and single point, in our DFT code, 4 runs (146 atoms): 406 to 1,375 s each on 16 vCPUs (AMD EPYC, Intel Xeon).", "r²SCAN relaxation and single point, in our DFT code, 5 runs (146 atoms): 190 to 558 s each on 8 vCPUs (AMD EPYC, Intel Xeon).", "HSE06 relaxation and single point, in our DFT code, 5 runs (146 atoms): 251 to 505 s each on 16 vCPUs (AMD EPYC, Intel Xeon).", "the whole cell's rough r²SCAN force constants, by finite differences, in our DFT code, 7 runs (146 atoms): 125 to 140 s each on one H100.", "single points in HSE06, DD-PBE0, HISS, with the search for lower states, in our DFT code (146 atoms): 40 s on one H100.", "HSE06 saddle search and single point, in our DFT code (146 atoms): 29 s on one H100."]}